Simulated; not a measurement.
{"formula": "CsDyCdSe3", "space_group": "Cmcm", "property": "the band gap in LAK, TASK, mTASK or HLE17, semilocal stand-ins for a hybrid", "method": {"name": "a meta-GGA made for gaps, starting from the crystal as relaxed in r²SCAN+rVV10", "program": "VASP 6.6.1", "settings": {"functional": "LAK"}, "run_in": "LAK", "in_general": "Each meta-GGA is self-consistent on the ground state's structure and magnetic order, without spin–orbit coupling. In our tests against measured gaps, mean errors for s–p semiconductors and wide-gap insulators were: TASK +0.1 and −0.5 eV, mTASK +0.4 and +0.5, LAK −0.2 and −2.4, HLE17 −0.3 and −1.7, and r²SCAN −0.6 and −2.5. All were low for oxides with empty d shells, and TASK averaged −0.7 in oxides and fluorides. VASP gives the levels, and our own scripts find the band edges. Any check in GPAW calls Libxc through a wrapper of our own for LAK and HLE17, and makes some of its PAW files afresh.", "caveats": ["Our PAW files hold the 4f electrons of Dy in the core, as those of a trivalent ion, so its 4f moments and levels are left out unless a method treats that shell by name."]}, "structure": {"cell": {"a": 4.239, "b": 15.825, "c": 11.058}, "sites": [["Cs", "4c", 0, 0.257, 0.25], ["Dy", "4a", 0, 0, 0], ["Cd", "4c", 0, 0.543, 0.25], ["Se", "4c", 0, 0.9407, 0.25], ["Se", "8f", 0, 0.3792, 0.5439]], "relaxed_in": "r²SCAN+rVV10", "starting_structure": "a measured one from the Crystallography Open Database"}, "values": {"band_gap_in_LAK_in_eV": 2.84, "excess_of_the_least_direct_gap_over_the_band_gap_in_LAK_in_eV": 0.1}, "notes_on_the_results": {"notes": ["Band gap in LAK, by VASP, on the structure that r²SCAN+rVV10 gave: 2.84 eV, indirect, from Γ to the zone-boundary point k = (0, 1, 0). The least direct gap is 2.94 eV, at the zone-boundary point k = (0, 1, 0). Here k is in the reciprocal axes of the conventional cell.", "Band gap in r²SCAN+rVV10 itself, by our DFT code in the ground state: 2.63 eV, indirect, from Γ to the zone-boundary point k = (0, 1, 0)."]}, "run_times": {"this_calculation": ["VASP, LAK ground state and band-edge search (12 atoms, 24 k-points): 3.3 min on 16 vCPUs (AMD EPYC)."]}}